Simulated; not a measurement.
{"formula": "Y3Au2Ga3", "space_group": "Cmcm", "property": "electric field gradients and quadrupole couplings", "method": {"name": "r²SCAN", "program": "dft", "known_error": "These runs use's own PAW data, which differ from the ground state's."}, "notes": ["The gradients are for atoms at rest. Vzz is the tensor's principal value of largest size. A coupling is the size of eQVzz/h, for the isotope's tabulated quadrupole moment Q (Stone, IAEA, INDC(NDS)-0833, 2021). A site's number counts its element's sites in the structure's order.", "Spin–orbit coupling is left out, which can move the gradients at and beside Au. In our tests it moved some heavy elements' by next to nothing, and Bi's in Bi₂Se₃ by over half."], "caution": "Some of these results are doubtful; see the notes after them.", "values": {"sites": {"Y1": {"Vzz_1e21_V_per_m2": -3.08, "asymmetry": 0.15}, "Y2": {"Vzz_1e21_V_per_m2": 1.75, "asymmetry": 0.39}, "Au": {"Vzz_1e21_V_per_m2": 21.4, "asymmetry": 0.09, "Vzz_axis": "towards a neighbouring Ga", "isotope": "197Au", "quadrupole_coupling_size_MHz": 283, "highest_NQR_line_MHz": 142}, "Ga1": {"Vzz_1e21_V_per_m2": 3.61, "asymmetry": 0.21, "isotope": "69Ga", "quadrupole_coupling_size_MHz": 14.9, "highest_NQR_line_MHz": 7.52}, "Ga2": {"Vzz_1e21_V_per_m2": 5.83, "asymmetry": 0.4, "isotope": "69Ga", "quadrupole_coupling_size_MHz": 24.1, "highest_NQR_line_MHz": 12.4}}}, "structure": {"cell": {"a": 4.409, "b": 10.595, "c": 14.665}, "sites": [["Y", "4c", 0, 0.136, 0.25], ["Y", "8f", 0, 0.4067, 0.1089], ["Au", "8f", 0, 0.3023, 0.6046], ["Ga", "4c", 0, 0.8492, 0.25], ["Ga", "8f", 0, 0.1118, 0.0359]], "relaxed_in": "r²SCAN", "starting_structure": "a calculated one from the Alexandria database"}, "ground_state": {"method": "r²SCAN", "program": "dft", "energy_above_hull_meV_per_atom": 20, "magnetic_order": "none"}, "notes_on_the_results": {"notes": ["Among the atoms of Au, Vzz lies along 2 different directions.", "By Löwdin's projections in the DFT code, Au's d orbitals hold 9.51 electrons, and dxy + dx²−y² − (dxz + dyz)/2 − dz² is −0.03, with z along the axis of Vzz. These counts move charge from anions to cations, so they compare only between sites with like neighbours, and to about 0.03 electron. A positive imbalance makes Vzz more positive, but uneven p orbitals, which aren't counted, often outweigh it.", "The gradient at Au is less sure than the known error says. Those of linear gold(I) were 11 to 38% too small, and those of square-planar gold(III) up to 1.9 mm/s off, most of all where the measured one is near zero.", "At Y1, Y2, Ga1 and Ga2, a coarser mesh of k-points may change the gradient by up to a quarter, or by 0.04 × 10²¹ V/m² where it is small."]}, "run_times": {"this_property": ["r²SCAN single point with electric field gradients (16 atoms, 648 k-points): 93 s on 4 vCPUs (Intel Xeon).", "r²SCAN single point with electric field gradients on a coarser k-mesh as a check (16 atoms, 288 k-points): 94 s on 4 vCPUs (Intel Xeon).", "r²SCAN single point (16 atoms, 288 k-points): 22 s on 16 vCPUs (AMD EPYC).", "Together these used 18 vCPU-minutes."]}}